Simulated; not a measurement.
{"formula": "Ba2CaF8", "space_group": "C2/m", "property": "magnetocrystalline anisotropy and orbital moments", "method": {"name": "r²SCAN with spin–orbit coupling, by second variation with a local stand-in for r²SCAN's exchange–correlation kernel in the spins' response", "program": "dft", "known_error": "On 20 ferromagnetic metals in our tests, given their measured structures and orders, it had the measured easy direction for 15 and the anisotropy constant within a factor of two for 10, but another order can reverse its sign."}, "notes": ["These values belong to the calculated collinear order, which may well not be the real one, and another order would have others.", "The finest k-mesh has 1,944 points, with 106 empty bands and a smearing of 0.1 eV.", "An element's sites are numbered as they come in the structure.", "The remaining notes are on the crystal's structure and ground state.", "The crystal's structure is within 0.1 Å of space group Immm.", "r²SCAN can give a metal moments that are too large, or that the real one lacks, and can choose the wrong order."], "caution": "The crystal's structure or ground state is in some doubt; see the notes after the results.", "values": {"anisotropy_constant_MJ_per_m3": null}, "structure": {"cell": {"a": 18.562, "b": 4.295, "c": 4.681, "beta": 104.55}, "sites": [["Ba", "4i", 0.3303, 0, 0.3297], ["Ca", "2a", 0, 0, 0], ["F", "4i", 0.1083, 0, 0.3585], ["F", "4i", 0.1092, 0, 0.8649], ["F", "4i", 0.2633, 0, 0.7629], ["F", "4i", 0.4996, 0, 0.2341]], "relaxed_in": "r²SCAN", "starting_structure": "a calculated one from the Alexandria database"}, "ground_state": {"method": "r²SCAN", "program": "dft", "energy_above_hull_meV_per_atom": 77, "magnetic_order": "ferromagnetic", "kind_of_order_is_decided_in_this_method": false}, "notes_on_the_results": {"notes": ["None of the figures below is given as a value, since it is an oxide or a halide that comes out as a metal, which is often false and then spoils the anisotropy.", "Spin–orbit coupling is added to the collinear state by second variation. In r²SCAN the spin moments within atomic spheres are F1 0.32, F2 0.32, F4 0.39 μB. The net spin moment gives μ₀M = 0.13 T.", "The easiest direction comes out as c. Spins along b cost 0.0060 meV per magnetic atom more, and along [101], the hardest, 0.0063. The barrier between the first two is K = 0.0317 MJ/m³, to within about 0.0010 from the k-points and their smearing.", "Orbital moments within atomic spheres, in second variation, with the spins along c and then along b, and positive where parallel to the atom's spin: F1 0.000 and 0.004; F2 0.000 and 0.004; F4 0.000 and 0.005 μB.", "The remaining notes are on the crystal's structure and ground state.", "The magnetic order is undecided, since the lowest states are too close to rank with confidence.", "The crystal's carriers and moments are those of holes in its anions' p bands. A functional without exact exchange spreads such holes too far, and so can a hybrid on the same symmetric structure. A real crystal would probably trap them, on single anions or in bonds between two, and not be a magnetic metal."]}, "run_times": {"this_property": ["r²SCAN single point with force-theorem magnetic anisotropy, 2 runs (11 atoms, 243 k-points, spin-polarised): 38 s and 2.0 min (1,944-point k-mesh for the non-self-consistent bands) on 16 vCPUs (AMD EPYC).", "pymatgen, Ewald sums of magnetic dipoles: 1 s on 4 vCPUs (AMD EPYC).", "Together these used 43 vCPU-minutes."]}}